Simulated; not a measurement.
{"formula": "YAu3Zn9", "space_group": "C2/m", "property": "Bader charges", "method": {"name": "r²SCAN, with Bader's analysis of the density", "program": "our DFT code", "known_error": "In our tests on over 100 crystals, our DFT code's and VASP's mean charges of an element differed by 0.01 e in the median, and by about 0.3 e at most, in perchlorates, where our DFT code's match a calculation with all the electrons."}, "notes": ["Sites are numbered by element in the order of the structure's list, and are given only where an element's atoms differ by 0.05 e or more.", "A Bader charge is not an oxidation state: in a salt it's usually smaller, and in an alloy it also counts how the atoms share the space.", "Our own script averages the atoms' charges, and gives any maximum of the density on a bond between two like atoms of a non-metal or metalloid to those atoms.", "Electrons between the atoms, as in an electride, count as an atom's unless the density has a maximum there.", "The values leave out spin–orbit coupling."], "values": {"mean_charges_e": {"Y": 1.71, "Au": -0.94, "Zn": 0.12}, "charges_of_unlike_sites_e": {"Au1": -1.1, "Au2": -0.86, "Zn1": -0.01, "Zn2": 0.13, "Zn3": 0.15}, "mean_basin_volumes_Å3": {"Y": 16.4, "Au": 21.4, "Zn": 14.6}}, "structure": {"cell": {"a": 5.419, "b": 12.537, "c": 6.789, "beta": 112.95}, "sites": [["Y", "2a", 0, 0, 0], ["Au", "2c", 0, 0, 0.5], ["Au", "4e", 0.25, 0.25, 0], ["Zn", "2d", 0, 0.5, 0.5], ["Zn", "8j", 0.0992, 0.395, 0.2157], ["Zn", "8j", 0.1881, 0.1769, 0.3593]], "relaxed_in": "r²SCAN", "starting_structure": "a calculated one from the Alexandria database"}, "ground_state": {"method": "r²SCAN", "program": "our DFT code", "energy_above_hull_meV_per_atom": 61, "magnetic_order": "none"}, "run_times": {"this_property": ["Our DFT code, r²SCAN single point with Bader charges (13 atoms, 432 k-points): 35 s on 16 vCPUs (Intel Xeon)."]}}